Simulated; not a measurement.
{"formula": "LuAlO3", "space_group": "Imma", "property": "effective masses", "method": {"name": "r²SCAN without spin–orbit coupling or phonons, as the bare bands' conductivity masses, averaged over each edge's carriers at 300 K", "program": "The DFT code and BoltzTraP2 26.3.1", "known_error": "In our tests against HSE06 with spin–orbit coupling, r²SCAN's mean masses were 8% off for the electrons of 12 semiconductors and 13% off for the holes of nine, which were mostly too light."}, "notes": ["A carrier's mass is the harmonic mean over directions.", "The distance to the next band is the least at one k-point, among the states within 0.1 eV of the edge.", "r²SCAN puts lutetium's filled 4f level too high, so it may form the valence top here or mix into it, where a real crystal's doesn't.", "The remaining notes are on the crystal's structure and ground state.", "The gap in r²SCAN is typically 20 to 30% too narrow, by our tests."], "caution": "The crystal's structure or ground state is in some doubt; see the notes after the results.", "values": {"electron_mass_mₑ": 0.71, "electron_masses_by_direction_mₑ": {"along b": 0.59, "along a": 0.62, "along c": 1.1}, "electron_density_of_states_mass_mₑ": 0.72, "effective_density_of_conduction_states_at_300_K_per_cm3": 1.5e+19, "conduction_bottom_at": "Γ", "distance_to_the_next_conduction_band_eV": 1.3, "hole_mass_mₑ": 1.9, "hole_masses_by_direction_mₑ": {"along a": 0.9, "along c": 2.9, "along b": 6.2}, "hole_density_of_states_mass_mₑ": 3.4, "effective_density_of_valence_states_at_300_K_per_cm3": 1.6e+20, "valence_top_at": "Γ", "distance_to_the_next_valence_band_eV": 0.16}, "structure": {"cell": {"a": 5.167, "b": 7.413, "c": 5.179}, "sites": [["Lu", "4e", 0, 0.25, 0.48], ["Al", "4a", 0, 0, 0], ["O", "4e", 0, 0.25, 0.8997], ["O", "8g", 0.25, 0.0557, 0.25]], "relaxed_in": "r²SCAN", "starting_structure": "a guess, made by putting other elements into another crystal's structure, and relaxing or resizing it with learned potentials"}, "ground_state": {"method": "r²SCAN", "program": "dft", "energy_above_hull_meV_per_atom": 57, "magnetic_order": "none"}, "notes_on_the_results": {"notes": ["The remaining notes are on the crystal's structure and ground state.", "Another structure of this formula, one from the Materials Project in space group Pnma, lies 50 meV per atom below the crystal."]}, "run_times": {"this_property": ["r²SCAN single point with band energies (10 atoms, 5×5×5 k-mesh, bands at 95 k-points): 11 s on 4 vCPUs (AMD EPYC).", "r²SCAN single point with band energies, 4 runs (10 atoms, 5×5×5 k-mesh): from 7 s (bands at 253 k-points) to 9 s (bands at 288 k-points) on 16 vCPUs (AMD EPYC), summing to 31 s.", "BoltzTraP2, band interpolation and Boltzmann transport (10 atoms, 5 bands, 608 irreducible k-points): 8 s on 4 vCPUs (AMD EPYC).", "Together these used 9.5 vCPU-minutes."]}}